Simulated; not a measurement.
{"formula": "MgZrAg2", "space_group": "Fm-3m", "property": "orbital make-up of the electronic states", "method": {"name": "r²SCAN, with Löwdin's projections of the states", "program": "our DFT code", "known_error": "In our tests on 61 crystals, our DFT code and VASP agreed within 0.05 eV on a centre and 1 point on a share nine times in ten, but another choice of orbitals often changes a share by 10 to 60% of itself, and typically moves a centre by 0.1 eV, or by 0.3 for an early metal's d and 0.7 for a metal's p."}, "notes": ["Our DFT code projects the states on free atoms' orbitals, made orthogonal by Löwdin's method, and our own script averages over energy, so counts and shares are approximate.", "A shell's centre is the mean energy of the middle 80% of its filled states, over all its element's atoms, and its marks are the means around their 10% and 90% points. Its count includes its share of the bonds, so a formally empty shell has one too.", "Energies are from the Fermi level, and states are counted down to −12 eV, or −17 for Zr 4d. A shell may have gaps between its marks, so its centre is a mean and needn't be a level. Weight in a distant band can pull a mark far out, and the centre too.", "Densities of states are of both spins, and are converged to about 5%, except beside narrow peaks and in dips. Those at the Fermi level are averaged over about 0.1 eV, so beside a steep edge they take in its tail.", "The rest of the states lies in shells that aren't named, such as most elements' outer s, or in no orbital, as between the atoms. Most metals' empty p shells aren't projected on, so their neighbours' counts and shares take in part of that weight."], "values": {"filled_shells": {"Zr 4d": {"electrons_per_atom": 3.5, "centre_eV": -1.75, "lower_mark_eV": -5.5, "upper_mark_eV": -0.2}, "Ag 4d": {"electrons_per_atom": 9.7, "centre_eV": -5.28, "lower_mark_eV": -5.9, "upper_mark_eV": -4.5}}, "states_at_the_fermi_level_per_eV_per_atom": 0.41, "mean_states_per_eV_per_atom_in_ranges_from_the_fermi_level": {"−1.5 to 0 eV": 0.56, "−0.3 to 0 eV": 0.66, "0 to 0.3 eV": 0.32, "0 to 1.5 eV": 0.53}, "shares_at_the_fermi_level_percent": {"Zr 4d": 64, "Ag 4d": 7, "the rest": 29}, "states_at_the_fermi_level_per_eV_per_atom_of_its_element": {"Zr 4d": 1.06, "Ag 4d": 0.057}}, "structure": {"cell": {"a": 6.718}, "sites": [["Mg", "4a", 0, 0, 0], ["Zr", "4b", 0.5, 0.5, 0.5], ["Ag", "8c", 0.25, 0.25, 0.25]], "relaxed_in": "r²SCAN", "starting_structure": "a calculated one from the Alexandria database"}, "ground_state": {"method": "r²SCAN", "program": "our DFT code", "energy_above_hull_meV_per_atom": 37, "magnetic_order": "none"}, "notes_on_the_results": {"notes": ["Within 1.5 eV of the Fermi level the density of states, per eV and atom and averaged over about 0.1 eV, is highest (1.53) at +1.45 eV. Within 1.5 eV of the Fermi level it is lowest (0.27) at +0.35 eV."]}, "run_times": {"this_property": ["Our DFT code, r²SCAN single point with density of states (4 atoms, 9×9×9 k-mesh, 17×17×17 k-mesh for the density of states): 12 s on 4 vCPUs (AMD EPYC)."]}}